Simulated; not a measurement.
{"defect": "a dangling bond on C, backed by three Si (a C adatom over a second-layer C)", "passivant": "O", "place": "0.4 Å into the amorphous SiO₂ from interface 1, the Si face, (0001), of 4H-SiC under SiO₂", "stack": "SiO₂ on the polar faces of 4H-SiC", "series": ["one dangling bond's passivants (at H182, a dangling bond on C, backed by three Si (a C adatom over a second-layer C)) in a stack of SiO₂ on the polar faces of 4H-SiC, by the passivant", "O on the dangling bonds in a stack of SiO₂ on the polar faces of 4H-SiC"], "model": "The clean cell has 282 atoms and is 11.1 × 11.1 Å in the plane. It repeats 15 Å of 4H-SiC and 11 Å of amorphous SiO₂, with no vacuum. In the plane the 4H-SiC has r²SCAN's lattice constant (a = 3.078 Å). The film is one small, fully bonded network of about 2.2 g/cm³, which stands in for the glass. Interface 1 has 11 Si–O bonds to the film, with one C adatom on three Si. Interface 2 has eight C–Si and three C–O bonds to the film. The cell is one of 48 networks that were annealed by switching bonds under a model of springs, with eight H atoms on chosen sorts of site. The learned potential PET-MAD relaxed the lowest, and r²SCAN chose among eight for a low energy, a clean gap, a small field in the channel and a usual density. The cell was aged until 47 anneals and pushes with PET-MAD proposed nothing that r²SCAN put 0.01 eV lower. r²SCAN then relaxed its atoms and its period. A real interface has many local structures, and this is only one.", "method": "Plane-wave PAW DFT in our DFT code, with waves that fade out about a cutoff of 510 eV and end at 561, the one k-point (¼, ¼, ¼) and 0.01 eV of Gaussian smearing. The meta-GGA r²SCAN and the screened hybrid HSE06 each relaxed all the atoms, at a fixed lattice. The learned potential PET-MAD, which knows no charge, relaxed 11 starts of the bare defect and 40 with the passivant, and proposed their forms. Rough neutral single points, and then the relaxed states' orbitals, suggested which charges could be stable with the Fermi level between about -1.6 and 4.7 eV on HSE06's scale below. No charge past ±4 was tried, nor past ±2 in a cell that differs from the clean one only by an O atom or an added H. r²SCAN relaxed the likeliest forms, and any that were built by rule, with the charge +1, 0 or −1 when bare and +3, +2, +1, 0 or −1 with the passivant. In each charge that the passivated one held, it also relaxed any new form among the lowest two that another learned potential found from those forms and 32 or more distortions. For the passivated defect that search had two rounds, whose starts and forms are counted together, repeats included. The second had more and other distortions, and handed up to twice as many forms to r²SCAN. In the end each charge's Gaussian was moved across the layers from the defect's centre, by its fitted dipole over that charge and by 4 Å at most. The dipole was fitted again there, and that correction is the one used unless it gave a lower energy. The forms were then ranked again. HSE06 relaxed the lowest of them, and further starts. Each charge's lowest state was then solved again with a free spin and a search for lower electronic states. A charge counts only if it stays at the defect, and its periodic images are removed by this study's own solution of Komsa and Pasquarello's model for layered dielectrics. The single points are only of the charges that HSE06 holds. So small a cell can't show a shallow level. A layer's band edges are calculated apart, in the same functional on a k-mesh, and lined up by the potential at its inner atoms. They are the bulk material's, and lack a thin layer's confinement, though a monolayer's are those of the lone sheet. A crystal's have r²SCAN's shift from spin–orbit coupling, which nothing else has, and a glass's lie in the tails of its bands. No energy has vibrations or temperature.", "known_errors": "Against 10 measured activation energies of H₂'s reaction with dangling bonds and of the H's loss, with zero-point terms, HSE06 was 0.35 eV off on average (16% of their size). That missed our marks, but beat predicting no change between like cases. The others' mean misses were: HISS 0.36 eV (17%), r²SCAN 0.39 eV (18%). At the Si and Ge of a channel, its barriers counted from H₂ in the gas were on average 0.33 eV too low (21%), and its energies to free an H atom 0.48 eV too high (18%). Some of the measured barriers count from H₂ dissolved in the oxide, which could move that first error by 0.1 eV (6%) either way. Those are all in Si, SiGe, SiC or SiO₂, and no other material's, passivant's or step's energy was checked. r²SCAN's anharmonic X–H stretches were on average 2.6% from 12 measured ones, some of them on free surfaces. That failed our check, as it did no better between like cases than predicting no change. Against 10 measured levels of dangling bonds at Si and SiC under SiO₂, HSE06 was 0.58 eV off on average (28% of the gap). That failed our check, as it did no better between like cases than predicting no change. On Si its +1/0 levels were on average 0.31 eV too low (28%), and its 0/−1 levels 0.13 eV too high (12%). On SiC those of a C adatom over a second-layer C, which may not be the measured centre, were 2.01 eV too high (62%). On the hollow site, which was tried afterwards, its +1/0 level was 0.43 eV too low (13%), and its 0/−1 level 0.92 eV too high (28%). Against 46 measured levels of main-group defects in bulk crystals, placed in the middle of such stacks' channels, HSE06 gave a value for 43, and was 0.13 eV off on average (7% of the gap). That missed our marks, but beat predicting no change between like cases. Against 24 measured levels of transition metals placed likewise, HSE06 was 0.18 eV off on average (13% of the gap). That passed our check. Against 9 measured levels in insulators, which are less surely assigned, HSE06 gave a value for 7, and was 0.54 eV off on average (8% of the insulator's calculated gap), mostly too low. That missed our marks, but beat predicting no change between like cases. Against 36 measured valence offsets at insulators, HSE06 was 0.73 eV off on average (36% of their size), mostly too low. That missed our marks, but beat predicting no change between like cases. HSE06's isotropic hyperfine couplings were a median of 22% from 9 measured ones. That missed our marks, but beat predicting no change between like cases. This stack's HSE06 barrier for holes from 4H-SiC into amorphous SiO₂, at its (0001) face, is 0.64 eV (23%) under the median of 4 laboratories' measurements, which span 1.1 eV. This stack's HSE06 barrier for electrons from the valence edge of 4H-SiC into amorphous SiO₂, at its (0001) face, is 0.72 eV (12%) under one laboratory's measurement. A 4×4 k-mesh moved r²SCAN's formation energies of seven defects by up to 0.03 eV (about 1%) in a stack on Si that is 12 Å wide, and a Si vacancy's by 0.18 eV (about 5%) in one of 11 Å. The search for forms had one round unless the method says two, and it can miss a lower one, above all in a glass. After one round, a harder search put some charge over 0.1 eV lower in r²SCAN in 18 of 70 random defects, by 0.55 eV on average (19% of those formation energies) and up to 1.3. After two, a third round did so in 8 of 50 others, by 0.47 eV on average (23% of those formation energies) and up to 1.0. A state with fewer than two unpaired electrons had our DFT code's light search for lower electronic states, and its standard one lowered none of 180 such states. In 139 defects, VASP's r²SCAN levels on the same structures differed by 0.02 eV on average (0.8% of the first layer's HSE06 gap). In 73 cases drawn at random, a wider search from another seed found a passivated form over 0.1 eV lower in r²SCAN for 21, by up to 3.44 eV (74% of its binding energy). In 69 cases, VASP's r²SCAN binding energy on the same structures differed by 0.03 eV on average (0.5%).", "notes": ["The stack was built round an H atom at this site, so a larger passivant may have less room than one that was there as the insulator grew.", "In each charge the search preferred forms in which the passivant stays as a cap on that atom. One with other bonds can be lower.", "Where a charge has rebonded, that goes into its binding and reaction energies too.", "Bare: The defect may have further levels in its own layer's wider gap, since a charge whose orbital lies in the bands of 4H-SiC can't be kept on it here.", "Bare: At a level outside the gap of 4H-SiC, one of the two charges would in time give its carrier to those bands. It stays at the defect here, since this thin cell's gap is wider or its own atoms hold it.", "With the passivant: In HSE06's charge +3, +2, +1, 0 and −1 every held start rebonded, so that the defect left the site at which it was made, or spread into the glass.", "With the passivant: In HSE06's charge +3 and +2 the defect's rebonding has left Si175 short of a bond, about 4 Å away and 0.8 Å into the 4H-SiC from interface 1, the Si face, (0001), of 4H-SiC under SiO₂. In charge +2 an unpaired electron is centred there. In HSE06's charge +3 and +2 the defect's rebonding has left Si176 short of a bond, about 4 Å away and 1.2 Å into the 4H-SiC from interface 1, the Si face, (0001), of 4H-SiC under SiO₂. A carrier on such an atom counts as staying at the defect, but the place given doesn't follow it there.", "With the passivant: The defect may have further levels in its own layer's wider gap, since a charge whose orbital lies in the bands of 4H-SiC can't be kept on it here.", "With the passivant: In charge +3 it lies 1.6 Å into the amorphous SiO₂ from interface 1, the Si face, (0001), of 4H-SiC under SiO₂.", "With the passivant: In charge +2 it lies 1.6 Å into the amorphous SiO₂ from interface 1, the Si face, (0001), of 4H-SiC under SiO₂."], "conventions": "Edges, levels and orbitals count from each functional's own valence edge of 4H-SiC, where that layer comes nearest to the bare defect. A built-in field makes that edge vary with depth, which moves any energy that changes the charge. A binding energy is what it takes to remove the passivant, and a reaction energy is negative where passivation gives energy off. An energy at an edge or at mid-gap has the Fermi level there in 4H-SiC, and each defect in its lowest held charge. Atoms keep their numbers in the clean stack, added ones follow those, and z runs across the layers. Each near atom is at its periodic image nearest the defect, so a bond may cross the cell's edge. An IAO charge is an atom's charge in our DFT code's intrinsic atomic orbitals.", "band_edges_eV": {"HSE06": {"4H-SiC": {"valence": 0.0, "conduction": 3.13}, "amorphous SiO₂": {"valence": -2.2, "conduction": 5.27}}, "HISS": {"4H-SiC": {"valence": 0.0, "conduction": 3.67}, "amorphous SiO₂": {"valence": -2.58, "conduction": 5.97}}, "TASK": {"4H-SiC": {"valence": 0.0, "conduction": 2.96}, "amorphous SiO₂": {"valence": -2.04, "conduction": 6.45}}, "r²SCAN": {"4H-SiC": {"valence": 0.0, "conduction": 2.6}, "amorphous SiO₂": {"valence": -1.78, "conduction": 4.58}}, "G₀W₀ from HSE06, in the bulk crystal, on HSE06's scale, with no like correction to the defect's levels": {"known_error": "G₀W₀'s edges aren't shown to be better than the hybrids'. It has no vertex terms or vibrations, its gap of Si is 1.41 eV, or 26% over the 1.12 measured at room temperature, and a start from r²SCAN made seven crystals' gaps 6 to 15% narrower.", "4H-SiC": {"valence": -0.68, "conduction": 3.01}}}, "binding_energy_eV": {"against a free O atom": {"with both in charge +1": {"HSE06": 4.66, "HISS": 4.51, "r²SCAN": 4.9}, "with both in charge 0": {"HSE06": 5.75, "HISS": 5.67, "r²SCAN": 5.98}, "with both in charge −1": {"HSE06": 6.7, "HISS": 6.62, "r²SCAN": 6.95}, "at the valence edge": {"HSE06": 5.61, "HISS": 6.06, "r²SCAN": 5.11}, "at mid-gap": {"HSE06": 4.86, "HISS": 4.69, "r²SCAN": 5.29}, "at the conduction edge": {"HSE06": 6.57, "HISS": 6.5, "r²SCAN": 6.7}}}, "reaction_energy_at_mid-gap_eV": {"exchanging atoms with O₂ molecules": {"HSE06": -2.14, "HISS": -2.15, "r²SCAN": -2.46}, "from H₂O, giving off H₂": {"HSE06": 0.48, "HISS": 0.6, "r²SCAN": 0.02}}, "effect on the gap of 4H-SiC": {"bare, it has a deep level in the gap; with the passivant, it has a deep level in the gap, with a charge that has rebonded": ["HSE06", "HISS", "TASK", "r²SCAN"]}, "lowest_held_charges_as_the_Fermi_level_rises_through_that_gap": {"bare": {"HSE06": ["+1", "0"], "HISS": ["+1", "0"], "TASK": ["+1", "0", "−1"], "r²SCAN": ["+1", "0"]}, "passivated": {"HSE06": ["+3", "+2", "+1", "0", "−1"], "HISS": ["+3", "+2", "+1", "0", "−1"], "TASK": ["+3", "+2", "+1", "0", "−1"], "r²SCAN": ["+2", "+1", "0", "−1"]}}, "charge_transition_levels_eV": {"bare": {"+1/0": {"HSE06": 2.47, "HISS": 2.82, "TASK": 2.06, "r²SCAN": 1.99}, "0/−1": {"HSE06": 3.26, "HISS": 3.79, "TASK": 2.9, "r²SCAN": 2.85}}, "passivated": {"+3/+2": {"HSE06": 0.4, "HISS": 0.62, "TASK": 0.03, "r²SCAN": -0.06}, "+2/+1": {"HSE06": 0.55, "HISS": 0.93, "TASK": 0.27, "r²SCAN": 0.21}, "+1/0": {"HSE06": 1.37, "HISS": 1.66, "TASK": 1.06, "r²SCAN": 0.91}, "0/−1": {"HSE06": 2.31, "HISS": 2.84, "TASK": 1.98, "r²SCAN": 1.88}}}, "agreement_of_the_functionals": {"spread_of_the_binding_energy_at_mid-gap": "0.60 eV, or 12% of HSE06's binding energy", "all_give_the_reaction_with_the_elements_one_sign": true}, "bare_at_mid-gap_in_HSE06": [{"charge": "+1", "net_spin_moment_mu_B": 0, "atoms": [{"atom": "C181", "bonds_angstrom": {"C160": 1.674, "Si178": 1.901, "Si176": 1.901, "Si175": 1.908}, "bond_angles_degrees": [62.8, 62.9, 63.1, 100.5, 101.0, 101.2], "iao_charge": -0.64, "iao_charge_in_the_clean_stack": -0.78}], "new_bonds_angstrom": {"C160–C181": 1.67}, "largest_move_of_a_host_atom_angstrom": {"within 5 Å": 0.48, "beyond": 0.04}, "included_correction_for_periodic_images_eV": 0.1}], "passivated_in_HSE06": [{"charge": "+3", "net_spin_moment_mu_B": 0, "atoms": [{"atom": "O283", "bonds_angstrom": {"C181": 1.109}, "iao_charge": -0.01}, {"atom": "C181", "bonds_angstrom": {"O283": 1.109, "Si178": 1.992}, "bond_angles_degrees": [176.1], "iao_charge": 0.34, "iao_charge_in_the_clean_stack": -0.78}, {"atom": "Si175", "bonds_angstrom": {"C157": 1.793, "C159": 1.799, "C160": 1.835}, "bond_angles_degrees": [116.7, 116.9, 120.8], "iao_charge": 1.2, "iao_charge_in_the_clean_stack": 0.99}, {"atom": "Si176", "bonds_angstrom": {"C163": 1.787, "C158": 1.788, "C160": 1.825}, "bond_angles_degrees": [116.9, 118.2, 119.7], "iao_charge": 1.2, "iao_charge_in_the_clean_stack": 0.99}], "new_bonds_angstrom": {"C181–O283": 1.11}, "broken_bonds_angstrom": {"Si175–C181": 3.88, "Si176–C181": 3.79}, "largest_move_of_a_host_atom_angstrom": {"within 5 Å": 1.92, "beyond": 0.12}, "localised_orbitals": [{"eV": 1.2, "spin": "both", "filling": 0.0, "share_on_the_near_atoms": 0.52, "largest_shares": {"C181": 0.24, "Si175": 0.12, "O283": 0.11, "Si176": 0.07}}, {"eV": 1.33, "spin": "both", "filling": 0.0, "share_on_the_near_atoms": 0.51, "largest_shares": {"C181": 0.23, "Si176": 0.15, "O283": 0.11, "C160": 0.07}}, {"eV": 1.51, "spin": "both", "filling": 0.0, "share_on_the_near_atoms": 0.8, "largest_shares": {"C181": 0.43, "O283": 0.2}}], "included_correction_for_periodic_images_eV": 0.91}, {"charge": "+2", "net_spin_moment_mu_B": 1, "atoms": [{"atom": "O283", "bonds_angstrom": {"C181": 1.11}, "iao_charge": -0.03}, {"atom": "C181", "bonds_angstrom": {"O283": 1.11, "Si178": 1.982}, "bond_angles_degrees": [175.4], "iao_charge": 0.34, "iao_charge_in_the_clean_stack": -0.78}, {"atom": "Si175", "bonds_angstrom": {"C159": 1.871, "C157": 1.873, "C160": 1.901}, "bond_angles_degrees": [109.4, 111.1, 112.6], "iao_charge": 0.79, "iao_charge_in_the_clean_stack": 0.99}, {"atom": "Si176", "bonds_angstrom": {"C163": 1.792, "C158": 1.796, "C160": 1.806}, "bond_angles_degrees": [116.7, 118.8, 119.2], "iao_charge": 1.18, "iao_charge_in_the_clean_stack": 0.99}], "new_bonds_angstrom": {"C181–O283": 1.11}, "broken_bonds_angstrom": {"Si175–C181": 3.59, "Si176–C181": 3.73}, "largest_move_of_a_host_atom_angstrom": {"within 5 Å": 1.82, "beyond": 0.12}, "hirshfeld_spins": {"Si175": 0.54}, "hyperfine_couplings_MHz": [{"atom": "Si175", "isotope": "Si-29", "isotropic": -528.4, "principal_values": [-661.5, -462.4, -461.3]}, {"atom": "C159", "isotope": "C-13", "isotropic": 29.0, "principal_values": [23.1, 23.5, 40.3]}, {"atom": "C160", "isotope": "C-13", "isotropic": 33.9, "principal_values": [30.7, 31.2, 39.8]}, {"atom": "Si144", "isotope": "Si-29", "isotropic": -30.4, "principal_values": [-36.6, -27.7, -27.0]}], "localised_orbitals": [{"eV": -0.32, "spin": "up", "filling": 1.0, "share_on_the_near_atoms": 0.75, "largest_shares": {"Si175": 0.44, "C159": 0.08}}, {"eV": 1.28, "spin": "down", "filling": 0.0, "share_on_the_near_atoms": 0.75, "largest_shares": {"Si176": 0.21, "C181": 0.15, "Si175": 0.1, "O283": 0.07}}, {"eV": 1.43, "spin": "up", "filling": 0.0, "share_on_the_near_atoms": 0.69, "largest_shares": {"Si176": 0.3, "C181": 0.08, "C160": 0.06, "C163": 0.05}}, {"eV": 1.74, "spin": "up", "filling": 0.0, "share_on_the_near_atoms": 0.88, "largest_shares": {"C181": 0.41, "O283": 0.2}}], "included_correction_for_periodic_images_eV": 0.43}, {"charge": "+1", "net_spin_moment_mu_B": 0, "atoms": [{"atom": "O283", "bonds_angstrom": {"C181": 1.171}, "iao_charge": -0.28}, {"atom": "C181", "bonds_angstrom": {"O283": 1.171, "Si178": 1.998, "Si175": 2.128}, "bond_angles_degrees": [87.2, 134.6, 137.6], "iao_charge": 0.01, "iao_charge_in_the_clean_stack": -0.78}, {"atom": "Si176", "bonds_angstrom": {"C160": 1.787, "C163": 1.792, "C158": 1.796}, "bond_angles_degrees": [116.4, 118.3, 119.4], "iao_charge": 1.2, "iao_charge_in_the_clean_stack": 0.99}], "new_bonds_angstrom": {"C181–O283": 1.17}, "broken_bonds_angstrom": {"Si176–C181": 3.36}, "largest_move_of_a_host_atom_angstrom": {"within 5 Å": 1.02, "beyond": 0.14}, "localised_orbitals": [{"eV": -0.24, "spin": "both", "filling": 1.0, "share_on_the_near_atoms": 0.82, "largest_shares": {"O283": 0.25, "C181": 0.17, "Si175": 0.15, "Si178": 0.12}}, {"eV": 2.01, "spin": "both", "filling": 0.0, "share_on_the_near_atoms": 0.53, "largest_shares": {"Si176": 0.37, "C160": 0.07, "C163": 0.06}}, {"eV": 2.96, "spin": "both", "filling": 0.0, "share_on_the_near_atoms": 0.6, "largest_shares": {"C181": 0.16, "Si175": 0.12, "Si178": 0.09, "O283": 0.08}}], "included_correction_for_periodic_images_eV": 0.1}, {"charge": "0", "net_spin_moment_mu_B": 1, "atoms": [{"atom": "O283", "bonds_angstrom": {"C181": 1.173}, "iao_charge": -0.3}, {"atom": "C181", "bonds_angstrom": {"O283": 1.173, "Si178": 1.999, "Si175": 2.122}, "bond_angles_degrees": [85.5, 135.3, 138.9], "iao_charge": 0.01, "iao_charge_in_the_clean_stack": -0.78}, {"atom": "Si176", "bonds_angstrom": {"C160": 1.857, "C163": 1.872, "C158": 1.877}, "bond_angles_degrees": [109.4, 111.0, 111.4], "iao_charge": 0.78, "iao_charge_in_the_clean_stack": 0.99}], "new_bonds_angstrom": {"C181–O283": 1.17}, "broken_bonds_angstrom": {"Si176–C181": 3.14}, "largest_move_of_a_host_atom_angstrom": {"within 5 Å": 1.01, "beyond": 0.12}, "hirshfeld_spins": {"Si176": 0.52}, "hyperfine_couplings_MHz": [{"atom": "Si176", "isotope": "Si-29", "isotropic": -436.3, "principal_values": [-571.2, -369.1, -368.7]}, {"atom": "Si145", "isotope": "Si-29", "isotropic": -35.0, "principal_values": [-42.8, -31.4, -30.7]}, {"atom": "C160", "isotope": "C-13", "isotropic": 21.5, "principal_values": [14.0, 14.3, 36.3]}, {"atom": "C163", "isotope": "C-13", "isotropic": 18.1, "principal_values": [13.0, 13.3, 27.9]}], "localised_orbitals": [{"eV": 0.31, "spin": "up", "filling": 1.0, "share_on_the_near_atoms": 0.83, "largest_shares": {"O283": 0.24, "C181": 0.18, "Si175": 0.16, "Si178": 0.12}}, {"eV": 0.33, "spin": "down", "filling": 1.0, "share_on_the_near_atoms": 0.83, "largest_shares": {"O283": 0.24, "C181": 0.18, "Si175": 0.16, "Si178": 0.12}}, {"eV": 0.78, "spin": "up", "filling": 1.0, "share_on_the_near_atoms": 0.61, "largest_shares": {"Si176": 0.45, "C160": 0.08, "C163": 0.07}}, {"eV": 2.82, "spin": "down", "filling": 0.0, "share_on_the_near_atoms": 0.66, "largest_shares": {"Si176": 0.3, "C181": 0.12, "O283": 0.07, "C160": 0.07}}, {"eV": 3.5, "spin": "up", "filling": 0.0, "share_on_the_near_atoms": 0.48, "largest_shares": {"C181": 0.14, "Si175": 0.07, "O283": 0.07, "Si178": 0.06}}], "included_correction_for_periodic_images_eV": 0.0, "near_atoms_angstrom": {"C181": [-0.09, 0.0, -0.58], "O283": [0.09, 0.0, 0.58], "Si178": [0.74, 0.95, -2.13], "H191": [0.82, -1.96, 1.34], "Si175": [-1.19, -1.07, -2.04], "O279": [1.94, -2.19, -0.35], "O244": [-1.06, -0.14, 2.84], "C160": [-0.88, 0.54, -2.91], "O190": [0.4, -2.3, 2.13], "Si200": [-1.05, -1.72, 2.51], "O278": [-2.15, -2.07, 1.38], "Si166": [1.76, -1.99, -2.01], "C152": [2.12, -0.24, -2.63], "Si176": [-2.11, 1.75, -2.22], "O226": [3.47, 0.65, -0.34], "C159": [0.02, -2.43, -2.59], "O247": [-0.71, 2.6, 2.81], "O281": [3.02, 0.78, 2.34], "Si203": [-1.01, 1.24, 3.66], "C163": [-1.71, 3.5, -2.75], "C158": [-3.84, 1.26, -2.76]}}, {"charge": "−1", "net_spin_moment_mu_B": 0, "atoms": [{"atom": "O283", "bonds_angstrom": {"C181": 1.19}, "iao_charge": -0.39}, {"atom": "C181", "bonds_angstrom": {"O283": 1.19, "Si178": 1.987, "Si175": 2.06}, "bond_angles_degrees": [84.6, 133.6, 136.6], "iao_charge": -0.05, "iao_charge_in_the_clean_stack": -0.78}, {"atom": "Si176", "bonds_angstrom": {"C160": 1.887, "C163": 1.961, "C158": 1.969}, "bond_angles_degrees": [102.5, 103.7, 105.8], "iao_charge": 0.44, "iao_charge_in_the_clean_stack": 0.99}], "new_bonds_angstrom": {"C181–O283": 1.19}, "broken_bonds_angstrom": {"Si176–C181": 2.78}, "largest_move_of_a_host_atom_angstrom": {"within 5 Å": 0.83, "beyond": 0.11}, "localised_orbitals": [{"eV": 1.06, "spin": "both", "filling": 1.0, "share_on_the_near_atoms": 0.86, "largest_shares": {"O283": 0.28, "C181": 0.17, "Si175": 0.15, "Si178": 0.13}}, {"eV": 1.86, "spin": "both", "filling": 1.0, "share_on_the_near_atoms": 0.7, "largest_shares": {"Si176": 0.41, "C181": 0.09, "O283": 0.07, "C160": 0.07}}], "included_correction_for_periodic_images_eV": 0.13}], "higher_forms_with_the_passivant": {"charge 0": {"r²SCAN": [{"eV_higher": 0.05, "net_spin_moment_mu_B": 1, "new_bonds_angstrom": {"C181–O283": 1.17}, "broken_bonds_angstrom": {"Si175–C181": 3.1}}]}, "charge −1": {"r²SCAN": [{"eV_higher": 0.12, "net_spin_moment_mu_B": 0, "new_bonds_angstrom": {"C181–O283": 1.19}, "broken_bonds_angstrom": {"Si175–C181": 2.75}}]}}, "run_times": ["r²SCAN relaxation in our DFT code, 8 runs (281 to 282 atoms): 48 to 208 s each on 16 vCPUs (AMD EPYC).", "search of the defect's forms with the learned potential PET-MAD, 3 runs (281 to 282 atoms): 259 to 1,468 s each on 16 vCPUs (AMD EPYC, Intel Xeon).", "r²SCAN single point with a search for lower states in our DFT code, 4 runs (281 to 282 atoms): 86 to 115 s each on 16 vCPUs (AMD EPYC).", "r²SCAN rough single points on the proposed forms in our DFT code, 2 runs (281 to 282 atoms): 32 to 40 s each on 16 vCPUs (AMD EPYC, AMD EPYC 9755).", "HSE06 relaxation in our DFT code, 4 runs (281 to 282 atoms): 171 to 343 s each on 16 vCPUs (AMD EPYC).", "HSE06 single point with a search for lower states in our DFT code, 4 runs (281 to 282 atoms): 28 to 35 s each on one H200.", "r²SCAN relaxation in our DFT code, 13 runs (282 atoms): 12 to 31 s each on one H100.", "relaxations with a learned potential, and not DFT, 10 runs (282 atoms): 7 to 15 s each on one shared H100.", "r²SCAN single point with a search for lower states in our DFT code, 5 runs (282 atoms): 15 to 18 s each on one H100.", "HSE06 relaxation in our DFT code, 5 runs (282 atoms): 15 to 26 s each on one H100.", "HSE06 single point with a search for lower states in our DFT code, 5 runs (282 atoms): 32 to 35 s each on one H100.", "HISS single point with a search for lower states in our DFT code, 3 runs (281 to 282 atoms): 53 to 64 s each on one H200.", "HISS single point with a search for lower states in our DFT code, 6 runs (281 to 282 atoms): 47 to 57 s each on one H100.", "TASK single point with a search for lower states in our DFT code, 4 runs (281 to 282 atoms): 84 to 130 s each on 16 vCPUs (AMD EPYC).", "TASK single point with a search for lower states in our DFT code, 5 runs (282 atoms): 13 to 27 s each on one H100."]}